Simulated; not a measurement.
{"formula": "Bi3ScS6", "space_group": "R-3", "property": "refractive index and optical absorption", "method": {"name": "r²SCAN with spin–orbit coupling, by independent particles, with the shift that would give HSE06's gap without the coupling, and without excitons, local fields or phonons", "program": "dft", "known_error": "In our tests it missed 15 measured gaps of compounds of Tl, Pb or Bi by 0.4 eV on average, mostly too low, and eight refractive indices were 4% too high."}, "notes": ["Each transition is smeared by 0.1 eV, which limits how well an onset is placed.", "The remaining notes are on the crystal's structure and ground state.", "Without spin–orbit coupling, the gap in r²SCAN+rVV10 of a compound of Pb, Bi or Po can be far wider than the real one, as it is in PbTe and Bi₂Te₃.", "With spin–orbit coupling a gap in r²SCAN+rVV10 is usually too narrow, so it needn't be nearer the real one than the gap without."], "caution": "Some of these results are doubtful; see the notes after them.", "structure": {"cell": {"a": 11.742, "c": 13.084}, "sites": [["Bi", "18f", 0.0562, 0.2656, 0.1986], ["Sc", "3a", 0, 0, 0], ["Sc", "3b", 0, 0, 0.5], ["S", "18f", 0.0297, 0.1985, 0.3957], ["S", "18f", 0.0323, 0.1896, 0.8828]], "relaxed_in": "r²SCAN+rVV10", "starting_structure": "a calculated one from the Alexandria database"}, "values": {"refractive_index_at_long_wavelengths": 3.21, "electronic_permittivity": 10.3, "refractive_index_at_589_nm": 4.23, "refractive_index_at_589_nm_by_polarisation": {"across c": 4.37, "along c": 3.96}, "birefringence_at_long_wavelengths": 0.175, "birefringence_at_589_nm": 0.411, "abbe_number": null, "onset_of_direct_absorption_at_1_per_μm_eV": 1.91, "onset_above_band_gap_eV": 0.07, "onset_of_direct_absorption_at_10_per_μm_eV": 2.17, "direct_absorption_at_589_nm_per_μm": 7.0, "efficiency_of_an_ideal_solar_cell_0.5_μm_thick_by_direct_absorption_percent": 24.1}, "ground_state": {"method": "r²SCAN+rVV10", "program": "dft", "energy_above_hull_meV_per_atom": 62, "magnetic_order": "none"}, "notes_on_the_results": {"notes": ["Every transition is moved up by 0.38 eV, which without the coupling would make the least direct gap 2.37 eV, as in HSE06. The coupling narrows r²SCAN's least direct gap by 0.52 eV, to 1.46 eV, which the shift makes 1.85 eV. It narrows r²SCAN's band gap by 0.51 eV, and the same change turns the 2.35 eV in HSE06 into 1.83 eV.", "The absorption at 589 nm is rough: near that height above the edge, a sum on this k-mesh without the coupling is up to 120% off the converged absorption. The absorption that is given below without the coupling is the converged one.", "The polarisations' onsets lie close together: their spread, from where one reaches 1 per μm to where all do, is 0.03 eV.", "Up to 9 eV, the mean ε₂, smoothed, has a peak of 14 at 3.3 eV.", "Light of 589 nm lies above the direct gap, so the index there is the real part of a complex one, which we haven't tested and which can change fast with the wavelength. The mean index rises by 0.3140 from 656 to 486 nm, for an Abbe number of 10.3, which doesn't count, since the crystal absorbs at or near those wavelengths.", "Sunlight (AM1.5G) offers 18.7 mA/cm² above the band gap of 1.83 eV, of which a film 500 nm thick on a mirror, with no reflection at its front, absorbs 17.1. With only the radiative loss of a perfect absorber with that gap, a film's efficiency would be 24.1%.", "Without the coupling, by the same functional and shift, absorption would reach 1 per μm at 2.53 eV, which is 0.18 eV above its band gap of 2.35 eV; the index at 589 nm would be 3.51; a film's efficiency would be 11.7%."]}, "run_times": {"this_property": ["r²SCAN single point, 2 runs (20 atoms): 5 s (3×3×3 k-mesh) and 9 s (81 k-points) on 4 vCPUs (AMD EPYC 9R45).", "r²SCAN single point with band energies (20 atoms, 3×3×3 k-mesh, bands at 48 k-points): 3 s on one H100 GPU.", "r²SCAN single point with band energies, 2 runs (20 atoms, 3×3×3 k-mesh): 13 s (bands at 19 k-points) and 81 s (bands at 31 k-points) on 4 vCPUs (AMD EPYC).", "HSE06 single point with band energies (20 atoms, 3×3×3 k-mesh, bands at 3 k-points): 39 s on 16 vCPUs (AMD EPYC).", "r²SCAN+SOC single point with band energies (20 atoms, 3×3×3 k-mesh, with a search for the band edges over many further k-points): 22 s on 16 vCPUs (AMD EPYC).", "r²SCAN+SOC single point with independent-particle optics (20 atoms, 3×3×3 k-mesh, 9×9×9 k-mesh for the optics, 208 empty bands): 25 min on 32 vCPUs (AMD EPYC).", "r²SCAN single point with independent-particle optics (20 atoms, 3×3×3 k-mesh, 9×9×9 k-mesh for the optics, 104 empty bands): 2.9 min on 16 vCPUs (AMD EPYC).", "r²SCAN single point with independent-particle optics (20 atoms, 54 k-points, 104 empty bands): 16 min on 4 vCPUs (AMD EPYC).", "Together these used 16 vCPU-hours and 3 s of an H100."]}}